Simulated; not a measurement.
{"material": "RhPb on GaN(000-1)", "family": "contacts to nitride semiconductors", "design": {"semiconductor": "GaN", "face": "(000-1)", "contact": "RhPb"}, "name": "RhPb on GaN(000-1)", "semiconductor": "GaN", "semiconductor_face": "(000-1)", "contact": "RhPb", "contact_structure": "relaxed from COD 1537877", "contact_space_group": "P6/mmm", "spin": "none, so any magnetic order is left out", "terminating_element": null, "segregated_element": null, "method": "Periodic cells of alternating semiconductor and contact, each with two interfaces and its own orientation of the contact, which takes the strain. The learned potential PET-MAD chose each cell's endings and arrangement. Our DFT code then relaxed all but the semiconductor's middle in r²SCAN (PAW, 480 eV). A barrier joins r²SCAN's Fermi level to the bulk's HSE06 band edges through the electrostatic potential in that middle, with spin–orbit coupling in the valence edge. It is the named face's, and the interface energy is the mean of that face's and the opposite one's. The interface energy is against the bulk semiconductor and the strained contact, whose strain energy is the learned potential's, at the chemical potentials given, which are in the middle of any range that is left free, and against the pure element for any added atoms. That with no reservoir has each cell at the potentials that favour it least, of those that the two crystals allow. A relaxation has settled once its forces are under 0.12 eV/Å and the next step promises under 0.03 eV, or once they are under 0.35 eV/Å and two steps have gained under 0.03 eV.", "check_against_measurements": {"summary": "This method failed its comparison with measurements on such contacts. Against published electron barriers of 13 contacts on GaN and AlN, it was 1.16 eV off (root mean square), though studies of n-type and p-type layers differ by more than that among themselves. Within one study, the difference between two contacts was 1.00 eV off, which is worse than the 0.42 eV of predicting none. AlGaN₂, BN, most compounds and interface energies are unchecked. That comparison came before the search was made to favour stoichiometric faces, and a rerun of most of its cases was still worse than predicting none. The calculated gaps of GaN and AlN are 3.15 and 5.61 eV, against a measured 3.43 (Liu et al., MRS Proceedings) and 6.02 (Physical Review B 82, 075208, 2010). So these values are this method's, and aren't known to be a real contact's.", "properties": {}}, "notes": ["with one cell, the barrier is that of the arrangement found, and another search could give a different one", "on this polar face the barrier is rough, as the potential's slope in the semiconductor's middle is followed in a straight line to the face", "every interface is clean and at 0 K; the search lets the outer 3 to 4 Å of each crystal mix, which for a reactive metal can take up most or all of the contact, as that may be only 11 Å thick", "the search is short and can miss the lowest arrangement, and the barriers have no image lowering or band bending", "the k-mesh is shifted to leave out the zone's centre, so states at a band's very edge aren't sampled; a negative barrier means that the Fermi level lies in the band, and its size is rough", "VASP supplied the band edges' small steps from the k-mesh to the true extrema, and the spin–orbit shift", "in choosing the cells, any more or less N than a stoichiometric face has was priced at whichever end of the semiconductor's range of chemical potentials favours it least", "the search could add or remove outer atoms, so the element that meets the contact needn't be the one that usually ends this face"], "caution": "Some of these results are doubtful; see the notes after them.", "electron_barrier_eV": 2.63, "hole_barrier_eV": 0.52, "hse06_band_gap_eV": 3.15, "interface_energy_J_per_m2": 1.72, "interface_energy_with_no_reservoir_J_per_m2": 1.85, "values_are": "means over the cells", "cells_without_a_result": 0, "barrier_standard_error_eV": 0.27, "barrier_standard_error_is": "from the 0.27 eV by which such a contact's cells usually scatter", "chemical_potentials_against_the_elements_eV": {"Ga": -0.65, "N": -0.65, "Rh": -0.15, "Pb": -0.15}, "cells": [{"contact_face": "(0001)", "contact_strains_percent": [-3.2, -3.2], "area_angstrom2": 26.4, "formula": "Ga27N27Pb9Rh6", "electron_barrier_eV": 2.63, "hole_barrier_eV": 0.52, "interface_energy_J_per_m2": 1.72, "rough_electron_barrier_at_the_opposite_face_eV": 0.31, "k_mesh": [6, 6, 1], "largest_force_eV_per_angstrom": 0.056, "relaxation_settled": true, "thickest_mixed_layer_angstrom": 0.0, "contact_atoms": 15, "contact_atoms_over_3.6_angstrom_from_the_semiconductors": 12, "structure_from_the_learned_potential": {"lattice_angstrom": [[4.783, 2.761, 0.0], [-4.783, 2.761, 0.0], [1.565, -0.899, 37.214]], "species": ["Pb", "Rh", "Rh", "Rh", "Pb", "Pb", "Ga", "Ga", "N", "N", "N", "Ga", "Ga", "Ga", "Ga", "N", "N", "N", "Ga", "Ga", "Ga", "N", "N", "N", "Ga", "Ga", "Ga", "N", "N", "N", "Ga", "Ga", "Ga", "N", "N", "N", "Ga", "Ga", "Ga", "N", "N", "N", "Ga", "Ga", "Ga", "N", "N", "N", "Ga", "Ga", "Ga", "N", "N", "N", "Ga", "Ga", "Ga", "N", "N", "N", "Pb", "Pb", "Pb", "Rh", "Rh", "Rh", "Pb", "Pb", "Pb"], "cartesian_positions_angstrom": [[-1.562, 2.743, -15.701], [0.824, 4.124, -15.723], [0.832, 1.362, -15.72], [3.219, 2.749, -15.724], [1.627, 2.741, -13.47], [0.032, 5.502, -13.47], [0.002, -0.004, -10.736], [1.596, 2.757, -10.736], [0.008, 3.682, -10.084], [3.19, 3.669, -10.084], [1.587, 0.921, -10.083], [-1.594, 2.758, -10.498], [0.01, 3.684, -8.066], [1.584, 0.923, -8.066], [3.189, 3.666, -8.067], [-1.594, 2.757, -7.499], [0.0, -0.004, -7.476], [1.594, 2.758, -7.476], [-1.593, 2.76, -5.498], [0.001, -0.001, -5.489], [1.595, 2.76, -5.489], [-3.187, 3.679, -4.893], [3.189, 3.682, -4.892], [-0.001, 3.679, -4.893], [-3.188, 3.682, -2.917], [3.188, 3.682, -2.917], [0.0, 3.682, -2.917], [-1.594, 2.761, -2.277], [0.0, 0.0, -2.277], [1.594, 2.761, -2.277], [-1.594, 2.761, -0.32], [0.0, 0.0, -0.32], [1.594, 2.761, -0.32], [-3.188, 3.682, 0.32], [3.188, 3.682, 0.32], [0.0, 3.682, 0.32], [-3.188, 3.682, 2.277], [3.188, 3.682, 2.277], [0.0, 3.682, 2.277], [-1.594, 2.761, 2.917], [0.0, 0.0, 2.917], [1.594, 2.761, 2.917], [-1.595, 2.764, 4.877], [0.001, 0.001, 4.877], [1.596, 2.765, 4.877], [-3.191, 3.685, 5.503], [3.191, 3.685, 5.503], [0.0, 3.681, 5.503], [1.588, 0.928, 7.471], [0.0, 3.677, 7.471], [-1.586, 0.928, 7.471], [-1.609, 2.773, 8.085], [1.608, 2.773, 8.084], [0.0, 5.509, 8.085], [1.654, 2.802, 10.058], [0.0, 5.46, 10.059], [-1.652, 2.801, 10.06], [1.528, 0.965, 10.687], [-1.527, 0.965, 10.69], [0.001, 3.61, 10.689], [0.005, 1.848, 12.368], [3.192, 1.852, 14.591], [-3.186, 1.848, 14.59], [2.39, 3.229, 16.929], [0.002, 4.613, 16.93], [-2.388, 3.228, 16.928], [0.002, 1.848, 16.778], [-3.186, 1.846, 19.206], [3.189, 1.846, 19.206]]}, "structure_relaxed_in_r2scan": {"lattice_angstrom": [[4.783, 2.761, 0.0], [-4.783, 2.761, 0.0], [1.579, -0.908, 37.093]], "species": ["Pb", "Rh", "Rh", "Rh", "Pb", "Pb", "Ga", "Ga", "N", "N", "N", "Ga", "Ga", "Ga", "Ga", "N", "N", "N", "Ga", "Ga", "Ga", "N", "N", "N", "Ga", "Ga", "Ga", "N", "N", "N", "Ga", "Ga", "Ga", "N", "N", "N", "Ga", "Ga", "Ga", "N", "N", "N", "Ga", "Ga", "Ga", "N", "N", "N", "Ga", "Ga", "Ga", "N", "N", "N", "Ga", "Ga", "Ga", "N", "N", "N", "Pb", "Pb", "Pb", "Rh", "Rh", "Rh", "Pb", "Pb", "Pb"], "cartesian_positions_angstrom": [[-1.578, 2.752, -15.602], [0.801, 4.125, -15.638], [0.825, 1.364, -15.639], [3.205, 2.766, -15.649], [1.622, 2.749, -13.396], [0.01, 5.511, -13.396], [0.001, -0.0, -10.691], [1.597, 2.76, -10.691], [-0.002, 3.678, -10.062], [3.19, 3.687, -10.06], [1.599, 0.918, -10.06], [-1.593, 2.761, -10.741], [-0.0, 3.68, -8.092], [1.598, 0.918, -8.091], [3.19, 3.684, -8.091], [-1.592, 2.761, -7.468], [0.002, -0.001, -7.471], [1.596, 2.761, -7.471], [-1.593, 2.761, -5.502], [0.001, -0.001, -5.504], [1.595, 2.761, -5.504], [-3.188, 3.681, -4.883], [3.19, 3.681, -4.882], [0.002, 3.681, -4.882], [-3.188, 3.682, -2.917], [3.188, 3.682, -2.917], [0.0, 3.682, -2.917], [-1.594, 2.761, -2.277], [0.0, 0.0, -2.277], [1.594, 2.761, -2.277], [-1.594, 2.761, -0.32], [0.0, 0.0, -0.32], [1.594, 2.761, -0.32], [-3.188, 3.682, 0.32], [3.188, 3.682, 0.32], [0.0, 3.682, 0.32], [-3.188, 3.682, 2.277], [3.188, 3.682, 2.277], [0.0, 3.682, 2.277], [-1.594, 2.761, 2.917], [0.0, 0.0, 2.917], [1.594, 2.761, 2.917], [-1.595, 2.762, 4.882], [-0.0, -0.001, 4.882], [1.595, 2.762, 4.882], [-3.191, 3.684, 5.503], [3.191, 3.684, 5.503], [0.0, 3.679, 5.503], [1.586, 0.926, 7.471], [0.0, 3.673, 7.471], [-1.586, 0.926, 7.471], [-1.61, 2.772, 8.089], [1.611, 2.772, 8.089], [0.0, 5.504, 8.089], [1.657, 2.798, 10.06], [0.0, 5.452, 10.061], [-1.657, 2.798, 10.06], [1.523, 0.963, 10.697], [-1.522, 0.963, 10.697], [0.0, 3.6, 10.697], [0.0, 1.844, 12.348], [3.19, 1.845, 14.566], [-3.191, 1.844, 14.566], [2.388, 3.218, 16.893], [0.002, 4.605, 16.889], [-2.385, 3.218, 16.892], [0.002, 1.839, 16.804], [-3.191, 1.843, 19.175], [3.192, 1.842, 19.175]]}}], "notes_on_the_results": {"notes": ["at hole barriers under 0.55 eV the Fermi level is inside r²SCAN's own valence band, whose holes may hold the barrier up", "the search could add or remove atoms at the chemical potentials given, as if from a reservoir, and the interface energy includes what that gained; had the two crystals been their only source, with pure elements left over, the same cells would give 1.85 J/m², or less if those elements reacted in turn"]}, "run_times": ["structure search with the learned potential PET-MAD (69 atoms): 426 s on 16 vCPUs (AMD EPYC).", "r²SCAN relaxation in our DFT code (69 atoms): 121 s on 16 vCPUs (AMD EPYC).", "r²SCAN single point in our DFT code (69 atoms): 186 s on 16 vCPUs (AMD EPYC)."]}